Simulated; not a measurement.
{"formula": "YP", "space_group": "Fm-3m", "property": "optical response and colour of a metal", "method": {"name": "r²SCAN", "program": "dft", "known_error": "In our tests on 21 metals, its reflectance near 633 nm missed the measured one by 4 percentage points in the median, but by 19 to 28 in copper, TiN and AuAl₂, and in an earlier test by 38 in VN."}, "notes": ["The spectrum is that of independent particles, without local fields or spin–orbit coupling. The free electrons' damping isn't calculated, but taken as 0.1 eV. The transitions between bands are smeared by 0.1 eV, and their lifetimes, which would smooth peaks and dips, are left out.", "A reflectance is a flat surface's at normal incidence, and the colour is that of its mirror reflection in daylight. They and ε are means over polarisations. The film is free-standing and has that mean ε, and the sunlight is AM1.5G. The sphere is far smaller than the wavelength, and a value for a range is a mean over photon energy.", "The lowest plasmon is taken as the first energy at which ε₁ rises through zero with an ε₂ under 2, or under 5 if that zero is sharp. The strongest peak of energy loss can lie far higher. Over 8 eV ε₁ often grazes zero, so the plasmon can be many eV wide, and another zero could have counted. Its energy hasn't been tested against measurement."], "values": {"unscreened_plasma_energy_of_free_electrons_eV": 1.71, "lowest_plasmon_eV": 10.98, "interband_onset_eV": null, "reflectance_percent": {"450 nm": 34, "550 nm": 34, "633 nm": 37, "650 nm": 37}, "permittivity_at_633_nm": {"ε1": 7.9, "ε2": 10}, "interband_ε2": {"0.5 eV": 0.38, "0.75 eV": 0.83, "1 eV": 7.7, "1.25 eV": 10, "1.5 eV": 11, "2 eV": 10, "3 eV": 8.9, "5 eV": 8.6}, "colour_CIELAB": {"L*": 66, "a*": 2, "b*": 1, "C*": 2}, "sunlight_absorbed_by_an_opaque_piece_percent": 63, "daylight_through_a_10_nm_film_percent": 42, "absorption_of_a_small_sphere_in_water_um2_per_um3": {"400 to 700 nm": 12, "700 to 1350 nm": 4.1}, "mean_interband_ε2_from_800_to_2500_nm": 6.2}, "structure": {"cell": {"a": 5.683}, "sites": [["Y", "4a", 0, 0, 0], ["P", "4b", 0.5, 0.5, 0.5]], "relaxed_in": "r²SCAN", "starting_structure": "a measured one from the Crystallography Open Database"}, "ground_state": {"method": "r²SCAN", "program": "dft", "energy_above_hull_meV_per_atom": 0, "magnetic_order": "none"}, "notes_on_the_results": {"notes": ["The mean ε₁ first rises through zero at 0.44 eV, but with an ε₂ of 3.8 that is too damped to count as a plasmon. With such a loss a zero counts only if its width is under a fifth of its energy, and this one's is 0.10 eV, which depends on the assumed damping. The lowest zero that is sharp, or has little loss, is the plasmon at 10.98 eV.", "Up to 8 eV, the mean ε₂ of the transitions between bands has a local peak of 12 at 1.6 eV. It is already over 1 at 0.3 eV, the lowest energy that is looked at, so no onset is given. But it falls under 1 higher up. Counting only energies below 5 eV, it stays there longest from 0.40 eV, and that stretch ends at 0.76 eV. A clear window, in which it stays under 1 just above the plasmon, is looked for only where the plasmon lies under 5 eV.", "The absorption of a small sphere of it in water has no strong, clear peak between 0.5 and 5 eV, but rises to 43 μm² per μm³ by 5 eV. The sphere's plasmon needs ε₁ near −3.5 and a small ε₂."]}, "run_times": {"this_property": ["r²SCAN single point with independent-particle optics (2 atoms, 11×11×11 k-mesh, 19 empty bands): 6 s on 4 vCPUs (AMD EPYC)."]}}